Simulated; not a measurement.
{"formula": "GeAsP", "space_group": "P2_1", "property": "Raman spectrum", "method": {"name": "harmonic modes at Γ, from force constants by displacements in r²SCAN+rVV10, and Born charges and Raman tensors by perturbation theory in r²SCAN, with Placzek's formula for a powder's areas at 532 nm and 300 K, off resonance", "program": "The DFT code, with our own scripts for the modes, their symmetries and their areas", "known_error": "In our tests on 40 insulators, half of 110 measured Raman lines were met within 1.4%, and nine in ten within 7%; the line of largest area was the one that is measured strongest in 8 of 10 crystals (whose spectra we took from memory), and no efficiency was set against a measured one."}, "notes": ["Strongest means of largest area. Widths aren't calculated, and a narrow line may stand taller.", "Only a few kinds of bond are examined in naming a mode's motion, so it may also stretch others.", "Polar modes are given at their transverse frequencies, with only the Raman area that is scattered within about 15 cm⁻¹ of those. Their longitudinal and oblique waves scatter at other frequencies, and are left out of the lines, the total and the shares.", "Stability away from Γ wasn't calculated."], "caution": "Some of these results are doubtful; see the notes after them.", "values": {"lines_allowed_by_symmetry": 15, "strongest_line_cm-1": 216, "strongest_line_percent_of_area": 35, "strongest_line_efficiency_1e-9_per_cm_per_sr": 22000, "total_efficiency_1e-9_per_cm_per_sr": 63000, "lines": [{"frequency_cm-1": 96, "symmetry": "A", "area_percent_of_strongest": 4, "kinetic_energy_and_motion": "Ge 60%, As 30%"}, {"frequency_cm-1": 120, "symmetry": "A", "area_percent_of_strongest": 41, "kinetic_energy_and_motion": "As 42%, Ge 41%, P 17%"}, {"frequency_cm-1": 121, "symmetry": "B", "area_percent_of_strongest": 39, "kinetic_energy_and_motion": "As 49%, Ge 35%, P 16%"}, {"frequency_cm-1": 162, "symmetry": "A", "area_percent_of_strongest": 37, "kinetic_energy_and_motion": "As 83%"}, {"frequency_cm-1": 171, "symmetry": "B", "area_percent_of_strongest": 12, "kinetic_energy_and_motion": "As 50%, P 27%, Ge 24%"}, {"frequency_cm-1": 216, "symmetry": "A", "area_percent_of_strongest": 100, "kinetic_energy_and_motion": "P 36%, Ge 35%, As 29%"}, {"frequency_cm-1": 227, "symmetry": "B", "area_percent_of_strongest": 6, "kinetic_energy_and_motion": "As 62%, Ge 30%"}, {"frequency_cm-1": 258, "symmetry": "A", "area_percent_of_strongest": 8, "kinetic_energy_and_motion": "Ge 54%, As 45%"}, {"frequency_cm-1": 258, "symmetry": "B", "area_percent_of_strongest": 4, "kinetic_energy_and_motion": "Ge 63%, As 32%"}, {"frequency_cm-1": 279, "symmetry": "A", "area_percent_of_strongest": 20, "kinetic_energy_and_motion": "P 58%, Ge 28%"}, {"frequency_cm-1": 316, "symmetry": "B", "area_percent_of_strongest": "<1", "kinetic_energy_and_motion": "P 56%, Ge 33%"}, {"frequency_cm-1": 343, "symmetry": "B", "area_percent_of_strongest": 6, "kinetic_energy_and_motion": "P 80%, Ge 20%; stretches Ge–P"}, {"frequency_cm-1": 356, "symmetry": "A", "area_percent_of_strongest": 4, "kinetic_energy_and_motion": "P 81%; stretches As–P"}, {"frequency_cm-1": 371, "symmetry": "A", "area_percent_of_strongest": 4, "kinetic_energy_and_motion": "P 73%, Ge 26%; stretches Ge–P"}, {"frequency_cm-1": 373, "symmetry": "B", "area_percent_of_strongest": 2, "kinetic_energy_and_motion": "P 72%; stretches As–P and Ge–P"}], "optical_modes_by_where_symmetry_allows_them": {"Raman and infrared": "8A + 7B"}, "mean_electronic_permittivity": 12.08}, "structure": {"cell": {"a": 5.103, "b": 5.104, "c": 5.177, "beta": 89.97}, "sites": [["Ge", "2a", 0.2452, 0, 0.0001], ["As", "2a", 0.4068, 0.6559, 0.2918], ["P", "2a", 0.0837, 0.3329, 0.2686]], "relaxed_in": "r²SCAN+rVV10", "starting_structure": "a calculated one from the Alexandria database"}, "ground_state": {"method": "r²SCAN+rVV10", "program": "dft", "energy_above_hull_meV_per_atom": 23, "magnetic_order": "none"}, "notes_on_the_results": {"notes": ["In the vibration at 216 cm⁻¹, with the largest move of an atom taken as 0.1 Å, the first-order changes of length include +0.02 Å for As–P (2.33 Å long) and +0.06 to +0.09 Å for Ge–As (2.46 Å long).", "With a least direct gap of only 1.53 eV in r²SCAN+rVV10, the Raman strengths are rough, and in our test a gap of 1.2 eV gave ZnO the wrong strongest line. They grow fast as a gap narrows, so any error in the gap shows in them, and a laser of 2.33 eV that is near the real gap, or above it, gives other strengths, by resonance.", "The remaining notes are on the crystal's structure and ground state.", "At its size, the gap in r²SCAN+rVV10 is typically 20 to 40% too narrow, by our tests, and can be under half the real one."]}, "run_times": {"this_property": ["r²SCAN+rVV10 finite-difference Γ-point phonons with their ground state (6 atoms, 108 k-points): 44 s on 16 vCPUs (AMD EPYC).", "r²SCAN DFPT permittivity and Born charges with their ground state (6 atoms, 108 k-points, 400-point k-mesh for the density and further k-points of its own for the field's response): 38 s on 16 vCPUs (AMD EPYC).", "r²SCAN DFPT Raman tensors and χ⁽²⁾ with their ground state (6 atoms, 5×5×5 k-mesh, 9×9×9 k-mesh for the density and further k-points of its own for the field's response): 4.5 min on 16 vCPUs (Intel Xeon).", "Together these used 94 vCPU-minutes."]}}